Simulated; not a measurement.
{"formula": "Sr2MnZrS5", "space_group": "Cmc2_1", "property": "refractive index and optical absorption", "method": {"name": "r²SCAN by independent particles, moved to HSE06's gap, without excitons, local fields, phonons or spin–orbit coupling", "program": "dft", "known_error": "We have no test on magnets, and in our tests on 54 other crystals with direct gaps over 1.2 eV, it missed the refractive index measured below the gap by 3% on average."}, "notes": ["In a magnet one shift for all transitions is crude, and those within an ion's own shell, which colour many such crystals, are missing.", "The onsets share the error of HSE06's gap. In our tests on eight chalcogenides of divalent manganese, HSE06 missed the measured gap by 0.3 eV on average, and was about 1 eV too narrow in the one oxide.", "The remaining notes are on the crystal's structure and ground state.", "r²SCAN can choose the wrong magnetic order, or give one to a crystal that really has none."], "caution": "Some of these results are doubtful; see the notes after them.", "structure": {"cell": {"a": 3.927, "b": 17.093, "c": 12.513}, "sites": [["Sr", "4a", 0, 0.102, 0], ["Sr", "4a", 0, 0.127, 0.3634], ["Mn", "4a", 0, 0.4418, 0.2301], ["Zr", "4a", 0, 0.2127, 0.6528], ["S", "4a", 0, 0.062, 0.6238], ["S", "4a", 0, 0.2803, 0.014], ["S", "4a", 0, 0.3033, 0.2914], ["S", "4a", 0, 0.3581, 0.6743], ["S", "4a", 0, 0.501, 0.3972]], "relaxed_in": "r²SCAN", "starting_structure": "a calculated one from the Alexandria database"}, "values": {"refractive_index_at_long_wavelengths": 2.47, "electronic_permittivity": 6.1, "refractive_index_at_589_nm": 2.72, "refractive_index_at_589_nm_by_polarisation": {"along a": 2.78, "along b": 2.79, "along c": 2.59}, "birefringence_at_long_wavelengths": 0.145, "birefringence_at_589_nm": 0.203, "abbe_number": null, "onset_of_direct_absorption_at_1_per_μm_eV": 2.07, "onset_above_band_gap_eV": 0.34, "onset_of_direct_absorption_at_10_per_μm_eV": 2.83, "direct_absorption_at_589_nm_per_μm": 1.2, "efficiency_of_an_ideal_solar_cell_0.5_μm_thick_by_direct_absorption_percent": 17.6}, "ground_state": {"method": "r²SCAN", "program": "dft", "energy_above_hull_meV_per_atom": 19, "magnetic_order": "antiferromagnetic"}, "notes_on_the_results": {"notes": ["Every transition is moved up by 0.67 eV, which makes the least direct gap 1.79 eV, as in HSE06. The band gap in HSE06 is 1.73 eV, and without phonons nothing is absorbed between the two.", "The transition across r²SCAN's least direct gap is weak: its Kane energy 2|p|²/m is 0.02 eV, as a mean over polarisations (0.00 along a, 0.05 along b and 0.00 along c). The first transition at that point whose mean Kane energy is 1 eV or more lies 1.94 eV higher.", "Some polarisation reaches 1 per μm at 1.93 eV, and at 2.40 eV all of them do, a spread of 0.47 eV. By axis, it is first reached at 1.93 eV along a, 2.40 eV along b and 2.28 eV along c. In between, the strongest absorption falls back to 1.3 per μm, at 2.38 eV.", "Up to 9 eV, the mean ε₂, smoothed, has peaks of 3.9 at 3.2 eV, 6.6 at 4.1 eV, 6.6 at 6.2 eV and 6.5 at 8.0 eV.", "Light of 589 nm lies above the direct gap, so the index there is the real part of a complex one, which we haven't tested and which can change fast with the wavelength. The mean index rises by 0.3225 from 656 to 486 nm, for an Abbe number of 5.3, which doesn't count, since the crystal absorbs at or near those wavelengths.", "Sunlight (AM1.5G) offers 21.7 mA/cm² above the band gap of 1.73 eV, of which a film 500 nm thick on a mirror, with no reflection at its front, absorbs 13.5 by direct transitions. With only the radiative loss of a perfect absorber with that gap, a film's efficiency would be 17.6%.", "The order of its spins splits polarisations that the given structure makes alike, so the spread of the onsets is unsure, and the birefringence may owe something to that order.", "The remaining notes are on the crystal's structure and ground state.", "Without a U, the gap in r²SCAN of a compound with moments on an open d shell can be several times too narrow."]}, "run_times": {"this_property": ["HSE06 single point with band energies (36 atoms, 8 k-points, bands at 4 k-points, spin-polarised): 2.1 min on 32 vCPUs (AMD EPYC).", "r²SCAN single point with independent-particle optics, 2 runs (36 atoms, 48 k-points, spin-polarised): 1.8 min (1 k-point for the optics, 132 empty bands) and 94 min (235 empty bands) on 16 vCPUs (AMD EPYC).", "Together these used 27 vCPU-hours."]}}